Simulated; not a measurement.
{"formula": "Sr3Au2As4", "space_group": "C2/m", "property": "Mössbauer parameters", "of": {"nucleus": "197Au"}, "method": {"name": "r²SCAN+rVV10", "program": "dft", "known_error": "Those of linear gold(I) were 11 to 38% too small, and those of square-planar gold(III) up to 1.9 mm/s off, most of all where the measured one is near zero."}, "notes": ["Spin–orbit coupling is left out, which can move the gradients at and beside Au. In our tests it moved some heavy elements' by next to nothing, and Bi's in Bi₂Se₃ by over half.", "The line was fitted to shifts from −1.47 to +2.45 mm/s, so one outside that range may be further off."], "structure": {"cell": {"a": 11.587, "b": 4.455, "c": 8.962, "beta": 103.46}, "sites": [["Sr", "2a", 0, 0, 0], ["Sr", "4i", 0.3502, 0, 0.343], ["Au", "4i", 0.37, 0, 0.7302], ["As", "4i", 0.0735, 0, 0.3689], ["As", "4i", 0.2926, 0, 0.9729]], "relaxed_in": "r²SCAN+rVV10", "starting_structure": "a calculated one from the Alexandria database"}, "values": {"sites": {"Au": {"isomer_shift_mm_per_s": null, "quadrupole_splitting_mm_per_s": 4.48, "Vzz_1e21_V_per_m2": 40.5, "asymmetry": 0.51, "Vzz_axis": "at 84° to its shortest bond (to As)"}}}, "ground_state": {"method": "r²SCAN+rVV10", "program": "dft", "energy_above_hull_meV_per_atom": 79, "magnetic_order": "none"}, "notes_on_the_results": {"notes": ["The parameters are for atoms at rest. Velocities are for the γ ray of 77.3 keV. The splitting has the sign of eQVzz, for the ground level's tabulated quadrupole moment Q of +547 mb (Stone, IAEA, INDC(NDS)-0833, 2021).", "At Au the isomer shift comes out as +2.94 mm/s.", "By Löwdin's projections in the DFT code, Au's d orbitals hold 9.62 electrons, and dxy + dx²−y² − (dxz + dyz)/2 − dz² is −0.09, with z along the axis of Vzz. These counts move charge from anions to cations, so they compare only between sites with like neighbours, and to about 0.03 electron. A positive imbalance makes Vzz more positive, but uneven p orbitals, which aren't counted, often outweigh it.", "The isomer shift is against a source in Pt, from the density at the nucleus by a straight line that is fitted to the measured shifts of 12 sites. It misses those by nearly a fifth of their range, so the shift isn't given as a value."]}, "run_times": {"this_property": ["r²SCAN+rVV10 single point with electric field gradients (9 atoms, 1,728 k-points): 2.2 min on 16 vCPUs (Intel Xeon).", "r²SCAN+rVV10 single point with electric field gradients on a coarser k-mesh as a check (9 atoms, 800 k-points): 2.6 min on 4 vCPUs (Intel Xeon).", "r²SCAN+rVV10 single point (9 atoms, 450 k-points): 17 s on 16 vCPUs (AMD EPYC).", "Together these used 50 vCPU-minutes."]}}